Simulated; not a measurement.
{"formula": "Zr4ZnC2", "space_group": "Cmcm", "property": "optical response and colour of a metal", "method": {"name": "r²SCAN", "program": "dft", "known_error": "In our tests on 21 metals, its reflectance near 633 nm missed the measured one by 4 percentage points in the median, but by 19 to 28 in copper, TiN and AuAl₂, and in an earlier test by 38 in VN."}, "notes": ["The spectrum is that of independent particles, without local fields or spin–orbit coupling. The free electrons' damping isn't calculated, but taken as 0.1 eV. The transitions between bands are smeared by 0.1 eV, and their lifetimes, which would smooth peaks and dips, are left out.", "A reflectance is a flat surface's at normal incidence, and the colour is that of its mirror reflection in daylight. They and ε are means over polarisations. The film is free-standing and has that mean ε, and the sunlight is AM1.5G. The sphere is far smaller than the wavelength, and a value for a range is a mean over photon energy.", "The lowest plasmon is taken as the first energy at which ε₁ rises through zero with an ε₂ under 2, or under 5 if that zero is sharp. The strongest peak of energy loss can lie far higher. Over 8 eV ε₁ often grazes zero, so the plasmon can be many eV wide, and another zero could have counted. Its energy hasn't been tested against measurement."], "values": {"unscreened_plasma_energy_of_free_electrons_eV": 2.95, "least_unscreened_plasma_energy_over_polarisations_eV": 2.21, "polarisation_of_plasmon_and_onset": "along a", "lowest_plasmon_eV": 17.01, "interband_onset_eV": null, "reflectance_percent": {"450 nm": 39, "550 nm": 41, "633 nm": 41, "650 nm": 42}, "permittivity_at_633_nm": {"ε1": 3.4, "ε2": 12}, "interband_ε2": {"0.5 eV": 50, "0.75 eV": 36, "1 eV": 26, "1.25 eV": 20, "1.5 eV": 17, "2 eV": 12, "3 eV": 12, "5 eV": 9.1}, "colour_CIELAB": {"L*": 70, "a*": -1, "b*": 2, "C*": 2}, "sunlight_absorbed_by_an_opaque_piece_percent": 51, "daylight_through_a_10_nm_film_percent": 35, "width_of_hyperbolic_range_eV": 0.0, "absorption_of_a_small_sphere_in_water_um2_per_um3": {"400 to 700 nm": 15, "700 to 1350 nm": 7.3}, "mean_interband_ε2_from_800_to_2500_nm": 28}, "structure": {"cell": {"a": 3.415, "b": 11.327, "c": 11.9}, "sites": [["Zr", "4a", 0, 0, 0], ["Zr", "4c", 0, 0.4269, 0.25], ["Zr", "8f", 0, 0.2615, 0.6072], ["Zn", "4c", 0, 0.1121, 0.25], ["C", "8f", 0, 0.3635, 0.0596]], "relaxed_in": "r²SCAN", "starting_structure": "a calculated one from the Alexandria database"}, "ground_state": {"method": "r²SCAN", "program": "dft", "energy_above_hull_meV_per_atom": 33, "magnetic_order": "none"}, "notes_on_the_results": {"notes": ["The free electrons' plasma energy is 2.95 eV (3.9 along a, 2.4 along b and 2.2 along c). The plasmon is given for light polarised along a, where the crystal conducts best. That polarisation's ε₁ first rises through zero at 1.17 eV, but with an ε₂ of 22 that is too damped to count as a plasmon. The lowest zero that is sharp, or has little loss, is the plasmon at 17.01 eV.", "For light polarised along a, the ε₂ of the transitions between bands is already over 1 at 0.3 eV, the lowest energy that is looked at, so no onset is given. A clear window, in which it stays under 1 just above the plasmon, is looked for only where the plasmon lies under 5 eV.", "At 633 nm, depending on the polarisation, it reflects 45% along a, 39% along b and 38% along c, a contrast of 8 points by the unrounded values.", "The absorption of a small sphere of it in water has no strong, clear peak between 0.5 and 5 eV, but rises to 46 μm² per μm³ by 5 eV. The sphere's plasmon needs ε₁ near −3.5 and a small ε₂.", "From 5.22 eV to 6.76 eV, ε₁ is negative for one polarisation and positive for another, and that is the widest of several such stretches. But to count as hyperbolic it has to be larger in size than ε₂ in both, and no such range is 0.05 eV wide. Within that stretch it comes nearest at 5.60 eV, where ε is −0.32 + 7.4i along a, −0.87 + 8.4i along b and 1.6 + 8.3i along c."]}, "run_times": {"this_property": ["r²SCAN single point with independent-particle optics (14 atoms, 324 k-points, 180 bands, k·p interpolation between the k-points): 2.7 min on 4 vCPUs (AMD EPYC)."]}}